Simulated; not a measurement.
{"material": "Ge/Zn₀.₇₅Cd₀.₂₅Se on GaAs(110)", "family": "junctions between semiconductors of different families", "design": {"substrate": "GaAs", "face": "110", "first": "Ge", "second": "Zn0.75Cd0.25Se"}, "junction": "Ge/Zn₀.₇₅Cd₀.₂₅Se on GaAs(110)", "substrate": "GaAs", "face": "110", "method": "VASP. Each layer is strained to the substrate's lattice and relaxed in r²SCAN+rVV10. Its band edges are HSE06's, plus the shift that spin–orbit coupling gives the valence edge in r²SCAN. A superlattice of the two, relaxed in r²SCAN, lines them up. An alloy's conduction edge is the centre of its lowest unfolded valley. Its valence edge comes from the centre of its cell's three top levels, split again by the standard three-band formula, with its parents' calculated splitting under this strain and the cell's own strength of spin–orbit coupling.", "check_against_measurements": {"summary": "Against 14 measured junctions between families, the barrier for holes missed by 0.38 eV on average and by up to 0.75. Ten have germanium or its tin alloy as one side, six of them from one laboratory, and all ten steps came out too large in size. Only two join a III–V to a II–VI, and both came out about 0.2 eV too small. The other two, with silicon and copper chloride, came out 0.6 eV too small, and silicon-rich layers were left out of these rules after that was seen. Ten were measured on (001), where the offset depends on the interface's make-up, and all were calculated on (110). Barriers for electrons missed by 0.34 on average, their changes were no better than predicting none, and the gaps weren't scored.", "properties": {"barrier for holes": {"bar": "missed, with values 0.38 eV off on average against a bar of 0.34, though its error in a change is 0.17 where predicting no change has 0.49", "least_change_taken_as_resolved": "0.65 eV"}}, "failed": {"barrier for electrons": "an error in a change of 0.34 eV, against a bar of 0.17 and 0.33 for predicting no change"}}, "limits": "The atoms are at rest and the interfaces abrupt. Each layer is taken as coherent and uniform, whether or not it could be grown so. This method's gaps are mostly too small, by up to about 0.3 eV in cubic III–V compounds, 0.5 in cubic II–VI ones and 0.9 in ZnO, so it can close a narrow gap that is really open. Real interfaces between families mix and dope each other, which is left out. Against the centre of the top levels in cells of 256 atoms, in r²SCAN without spin–orbit coupling, an alloy's valence edge was mostly within 0.04 eV, but up to 0.12 too low in alloys of very unlike anions, whose highest, partly localised level lay up to 0.18 above it. The small cell also mixes the valleys, so the conduction edge can lie 0.3 eV above the cell's lowest level, and is then uncertain by about 0.1.", "definition": "A barrier is the step in energy that a carrier meets in passing from the first layer into the second, as the mean of the superlattice's two interfaces. For electrons it is the second layer's conduction edge less the first's, and for holes the first layer's valence edge less the second's.", "barriers_eV": {"HSE06": {"electrons": -0.133, "holes": 1.401}, "HSE06 with spin–orbit coupling": {"electrons": -0.133, "holes": 1.401}}, "alignment_as_calculated": "of type II, with electrons in the second layer and holes in the first, whose edges lie 0.58 eV apart (within the method's error of touching), though its smaller barrier is near enough to zero for the method's error to change the type", "first_layer": {"material": "Ge", "cell": "four atoms", "unstrained_a_by_Vegards_law_A": 5.65, "mean_strain_in_plane_percent": 0.02, "strain_along_growth_axis_percent": 0.04, "mean_tensile_stress_in_plane_GPa": -0.0, "mean_bond_lengths_A": {"Ge–Ge": 2.447}, "band_gap_eV": {"HSE06": 0.806, "HSE06 with spin–orbit coupling": 0.711}, "HSE06_valleys_above_conduction_edge_eV": {"L": [0.0, 0.0, -0.0, -0.0], "Γ": [0.08], "Δ": [0.24, 0.24, 0.24], "X": [0.44, 0.44, 0.44]}, "r2SCAN_splitting_of_top_two_valence_bands_eV": 0.002, "structure_before_relaxing": {"cell_A": [[3.996, 0.0, 0.0], [0.0, 5.651, 0.0], [0.0, 0.0, 3.995]], "symbols": ["Ge", "Ge", "Ge", "Ge"], "positions_A": [[0.0, 0.0, 0.999], [0.0, 1.413, 2.996], [1.998, 2.826, 2.996], [1.998, 4.238, 0.999]]}, "structure_after_relaxing": {"cell_A": [[3.996, 0.0, 0.0], [0.0, 5.651, 0.0], [0.0, 0.0, 3.997]], "symbols": ["Ge", "Ge", "Ge", "Ge"], "positions_A": [[0.0, 0.0, 0.999], [-0.0, 1.413, 2.998], [1.998, 2.826, 2.998], [1.998, 4.238, 0.999]]}}, "second_layer": {"material": "Zn0.75Cd0.25Se", "cell": "one special quasirandom structure of 32 atoms", "unstrained_a_by_Vegards_law_A": 5.764, "mean_strain_in_plane_percent": -1.96, "strain_along_growth_axis_percent": 1.79, "mean_tensile_stress_in_plane_GPa": -2.0, "mean_bond_lengths_A": {"Cd–Se": 2.605, "Zn–Se": 2.441}, "band_gap_eV": {"HSE06": 2.075, "HSE06 with spin–orbit coupling": 1.978}, "HSE06_valleys_above_conduction_edge_eV": {"Γ": [0.0], "L": [1.52, 1.53, 1.24, 1.23], "X": [1.65, 1.66, 1.4], "Δ": [1.77, 1.78, 1.53]}, "splitting_of_top_two_valence_bands_from_its_parents_under_this_strain_eV": 0.115, "small_cells_own_highest_level_above_the_valence_edge_eV": 0.005, "structure_before_relaxing": {"cell_A": [[7.992, 0.0, 0.0], [0.0, 11.302, 0.0], [0.0, 0.0, 8.249]], "symbols": ["Zn", "Se", "Zn", "Se", "Zn", "Se", "Zn", "Se", "Zn", "Se", "Zn", "Se", "Cd", "Se", "Cd", "Se", "Zn", "Se", "Zn", "Se", "Cd", "Se", "Zn", "Se", "Zn", "Se", "Zn", "Se", "Cd", "Se", "Zn", "Se"], "positions_A": [[0.0, 0.0, 1.031], [0.0, 1.413, 3.093], [1.998, 2.826, 3.093], [1.998, 4.238, 1.031], [0.0, 0.0, 5.156], [0.0, 1.413, 7.218], [1.998, 2.826, 7.218], [1.998, 4.238, 5.156], [0.0, 5.651, 1.031], [0.0, 7.064, 3.093], [1.998, 8.476, 3.093], [1.998, 9.889, 1.031], [0.0, 5.651, 5.156], [0.0, 7.064, 7.218], [1.998, 8.476, 7.218], [1.998, 9.889, 5.156], [3.996, 0.0, 1.031], [3.996, 1.413, 3.093], [5.994, 2.826, 3.093], [5.994, 4.238, 1.031], [3.996, 0.0, 5.156], [3.996, 1.413, 7.218], [5.994, 2.826, 7.218], [5.994, 4.238, 5.156], [3.996, 5.651, 1.031], [3.996, 7.064, 3.093], [5.994, 8.476, 3.093], [5.994, 9.889, 1.031], [3.996, 5.651, 5.156], [3.996, 7.064, 7.218], [5.994, 8.476, 7.218], [5.994, 9.889, 5.156]]}, "structure_after_relaxing": {"cell_A": [[7.992, 0.0, 0.0], [0.0, 11.302, 0.0], [0.0, 0.0, 8.298]], "symbols": ["Zn", "Se", "Zn", "Se", "Zn", "Se", "Zn", "Se", "Zn", "Se", "Zn", "Se", "Cd", "Se", "Cd", "Se", "Zn", "Se", "Zn", "Se", "Cd", "Se", "Zn", "Se", "Zn", "Se", "Zn", "Se", "Cd", "Se", "Zn", "Se"], "positions_A": [[-0.028, 0.055, 1.055], [-0.017, 1.39, 3.101], [1.967, 2.817, 3.054], [1.985, 4.238, 1.042], [-0.028, 0.035, 5.161], [-0.001, 1.353, 7.269], [1.967, 2.811, 7.329], [1.996, 4.008, 5.19], [-0.018, 5.631, 1.057], [-0.003, 7.115, 2.98], [1.981, 8.521, 3.031], [1.998, 10.027, 1.136], [-0.011, 5.665, 5.151], [-0.092, 7.017, 7.376], [1.995, 8.555, 7.294], [1.902, 9.873, 5.052], [4.024, 0.047, 1.061], [4.004, 1.493, 2.992], [6.019, 2.823, 3.075], [6.007, 4.207, 1.06], [4.029, 0.073, 5.177], [3.993, 1.46, 7.39], [6.021, 2.801, 7.336], [5.991, 3.993, 5.2], [4.015, 5.628, 1.06], [3.994, 7.139, 2.991], [6.007, 8.529, 3.061], [5.995, 9.924, 1.039], [4.003, 5.669, 5.154], [4.102, 7.037, 7.373], [6.015, 8.525, 7.32], [6.091, 9.768, 5.192]]}}, "superlattice_before_relaxing": {"cell_A": [[7.992, 0.0, 0.0], [0.0, 11.302, 0.0], [0.0, 0.0, 32.583]], "symbols": ["Ge", "Ge", "Ge", "Ge", "Ge", "Ge", "Ge", "Ge", "Ge", "Ge", "Ge", "Ge", "Ge", "Ge", "Ge", "Ge", "Ge", "Ge", "Ge", "Ge", "Ge", "Ge", "Ge", "Ge", "Ge", "Ge", "Ge", "Ge", "Ge", "Ge", "Ge", "Ge", "Ge", "Ge", "Ge", "Ge", "Ge", "Ge", "Ge", "Ge", "Ge", "Ge", "Ge", "Ge", "Ge", "Ge", "Ge", "Ge", "Ge", "Ge", "Ge", "Ge", "Ge", "Ge", "Ge", "Ge", "Ge", "Ge", "Ge", "Ge", "Ge", "Ge", "Ge", "Ge", "Zn", "Se", "Zn", "Se", "Zn", "Se", "Zn", "Se", "Zn", "Se", "Zn", "Se", "Cd", "Se", "Cd", "Se", "Zn", "Se", "Zn", "Se", "Cd", "Se", "Zn", "Se", "Zn", "Se", "Zn", "Se", "Cd", "Se", "Zn", "Se", "Zn", "Se", "Zn", "Se", "Zn", "Se", "Zn", "Se", "Zn", "Se", "Zn", "Se", "Cd", "Se", "Cd", "Se", "Zn", "Se", "Zn", "Se", "Cd", "Se", "Zn", "Se", "Zn", "Se", "Zn", "Se", "Cd", "Se", "Zn", "Se"], "positions_A": [[0.0, 0.0, 0.999], [0.0, 1.413, 2.998], [1.998, 2.826, 2.998], [1.998, 4.238, 0.999], [0.0, 0.0, 4.996], [0.0, 1.413, 6.994], [1.998, 2.826, 6.994], [1.998, 4.238, 4.996], [0.0, 0.0, 8.993], [0.0, 1.413, 10.991], [1.998, 2.826, 10.991], [1.998, 4.238, 8.993], [0.0, 0.0, 12.99], [0.0, 1.413, 14.988], [1.998, 2.826, 14.988], [1.998, 4.238, 12.99], [0.0, 5.651, 0.999], [0.0, 7.064, 2.998], [1.998, 8.477, 2.998], [1.998, 9.889, 0.999], [0.0, 5.651, 4.996], [0.0, 7.064, 6.994], [1.998, 8.477, 6.994], [1.998, 9.889, 4.996], [0.0, 5.651, 8.993], [0.0, 7.064, 10.991], [1.998, 8.477, 10.991], [1.998, 9.889, 8.993], [0.0, 5.651, 12.99], [0.0, 7.064, 14.988], [1.998, 8.477, 14.988], [1.998, 9.889, 12.99], [3.996, 0.0, 0.999], [3.996, 1.413, 2.998], [5.994, 2.826, 2.998], [5.994, 4.238, 0.999], [3.996, 0.0, 4.996], [3.996, 1.413, 6.994], [5.994, 2.826, 6.994], [5.994, 4.238, 4.996], [3.996, 0.0, 8.993], [3.996, 1.413, 10.991], [5.994, 2.826, 10.991], [5.994, 4.238, 8.993], [3.996, 0.0, 12.99], [3.996, 1.413, 14.988], [5.994, 2.826, 14.988], [5.994, 4.238, 12.99], [3.996, 5.651, 0.999], [3.996, 7.064, 2.998], [5.994, 8.477, 2.998], [5.994, 9.889, 0.999], [3.996, 5.651, 4.996], [3.996, 7.064, 6.994], [5.994, 8.477, 6.994], [5.994, 9.889, 4.996], [3.996, 5.651, 8.993], [3.996, 7.064, 10.991], [5.994, 8.477, 10.991], [5.994, 9.889, 8.993], [3.996, 5.651, 12.99], [3.996, 7.064, 14.988], [5.994, 8.477, 14.988], [5.994, 9.889, 12.99], [7.964, 0.055, 17.042], [7.975, 1.39, 19.088], [1.967, 2.817, 19.041], [1.985, 4.238, 17.03], [7.964, 0.035, 21.149], [7.991, 1.353, 23.256], [1.967, 2.811, 23.317], [1.996, 4.008, 21.177], [7.974, 5.631, 17.044], [7.989, 7.115, 18.968], [1.981, 8.521, 19.019], [1.998, 10.027, 17.124], [7.98, 5.665, 21.139], [7.899, 7.017, 23.363], [1.995, 8.555, 23.281], [1.902, 9.873, 21.04], [4.024, 0.047, 17.048], [4.004, 1.493, 18.98], [6.019, 2.823, 19.062], [6.007, 4.207, 17.048], [4.029, 0.073, 21.164], [3.993, 1.46, 23.378], [6.021, 2.801, 23.324], [5.991, 3.993, 21.188], [4.015, 5.628, 17.047], [3.994, 7.139, 18.978], [6.007, 8.529, 19.048], [5.995, 9.924, 17.027], [4.003, 5.669, 21.141], [4.102, 7.037, 23.361], [6.015, 8.525, 23.307], [6.091, 9.768, 21.18], [7.964, 0.055, 25.34], [7.975, 1.39, 27.386], [1.967, 2.817, 27.338], [1.985, 4.238, 25.327], [7.964, 0.035, 29.446], [7.991, 1.353, 31.554], [1.967, 2.811, 31.614], [1.996, 4.008, 29.475], [7.974, 5.631, 25.342], [7.989, 7.115, 27.265], [1.981, 8.521, 27.316], [1.998, 10.027, 25.421], [7.98, 5.665, 29.436], [7.899, 7.017, 31.66], [1.995, 8.555, 31.579], [1.902, 9.873, 29.337], [4.024, 0.047, 25.346], [4.004, 1.493, 27.277], [6.019, 2.823, 27.36], [6.007, 4.207, 25.345], [4.029, 0.073, 29.462], [3.993, 1.46, 31.675], [6.021, 2.801, 31.621], [5.991, 3.993, 29.485], [4.015, 5.628, 25.345], [3.994, 7.139, 27.275], [6.007, 8.529, 27.346], [5.995, 9.924, 25.324], [4.003, 5.669, 29.439], [4.102, 7.037, 31.658], [6.015, 8.525, 31.605], [6.091, 9.768, 29.477]]}, "superlattice_after_relaxing": {"cell_A": [[7.992, 0.0, 0.0], [0.0, 11.302, 0.0], [0.0, 0.0, 32.583]], "symbols": ["Ge", "Ge", "Ge", "Ge", "Ge", "Ge", "Ge", "Ge", "Ge", "Ge", "Ge", "Ge", "Ge", "Ge", "Ge", "Ge", "Ge", "Ge", "Ge", "Ge", "Ge", "Ge", "Ge", "Ge", "Ge", "Ge", "Ge", "Ge", "Ge", "Ge", "Ge", "Ge", "Ge", "Ge", "Ge", "Ge", "Ge", "Ge", "Ge", "Ge", "Ge", "Ge", "Ge", "Ge", "Ge", "Ge", "Ge", "Ge", "Ge", "Ge", "Ge", "Ge", "Ge", "Ge", "Ge", "Ge", "Ge", "Ge", "Ge", "Ge", "Ge", "Ge", "Ge", "Ge", "Zn", "Se", "Zn", "Se", "Zn", "Se", "Zn", "Se", "Zn", "Se", "Zn", "Se", "Cd", "Se", "Cd", "Se", "Zn", "Se", "Zn", "Se", "Cd", "Se", "Zn", "Se", "Zn", "Se", "Zn", "Se", "Cd", "Se", "Zn", "Se", "Zn", "Se", "Zn", "Se", "Zn", "Se", "Zn", "Se", "Zn", "Se", "Zn", "Se", "Cd", "Se", "Cd", "Se", "Zn", "Se", "Zn", "Se", "Cd", "Se", "Zn", "Se", "Zn", "Se", "Zn", "Se", "Cd", "Se", "Zn", "Se"], "positions_A": [[-0.019, 0.074, 1.13], [-0.005, 1.622, 3.026], [2.003, 3.018, 3.016], [1.989, 4.291, 0.922], [0.004, 0.156, 5.001], [-0.001, 1.578, 7.002], [1.996, 2.993, 7.025], [1.999, 4.409, 5.027], [-0.004, 0.172, 9.007], [-0.006, 1.578, 11.008], [1.991, 2.991, 11.031], [1.993, 4.405, 9.027], [-0.007, 0.189, 13.018], [-0.008, 1.484, 15.091], [1.991, 2.876, 14.928], [1.991, 4.428, 13.025], [-0.007, 5.672, 1.153], [0.001, 7.251, 3.025], [2.006, 8.652, 3.05], [2.006, 10.047, 1.063], [0.006, 5.828, 5.02], [0.001, 7.238, 7.017], [1.997, 8.648, 7.05], [2.002, 10.045, 5.052], [-0.004, 5.818, 9.005], [-0.005, 7.233, 10.994], [1.992, 8.646, 11.028], [1.994, 10.065, 9.037], [-0.007, 5.839, 12.991], [-0.005, 7.122, 15.057], [1.993, 8.514, 14.901], [1.992, 10.079, 13.018], [4.025, 0.078, 1.182], [4.01, 1.622, 3.063], [5.997, 3.028, 3.059], [6.012, 4.262, 0.958], [3.995, 0.16, 5.025], [3.995, 1.582, 7.014], [5.994, 2.994, 7.033], [5.997, 4.426, 5.051], [3.993, 0.172, 9.007], [3.991, 1.582, 10.996], [5.989, 2.99, 11.034], [5.992, 4.404, 9.033], [3.989, 0.191, 12.993], [3.991, 1.481, 15.058], [5.987, 2.877, 14.921], [5.988, 4.43, 13.021], [4.013, 5.655, 1.115], [4.001, 7.232, 3.004], [5.993, 8.656, 3.013], [5.994, 9.963, 0.946], [3.994, 5.826, 5.014], [3.993, 7.237, 7.014], [5.993, 8.646, 7.03], [5.993, 10.049, 5.025], [3.993, 5.817, 9.005], [3.99, 7.233, 10.997], [5.988, 8.645, 11.029], [5.99, 10.061, 9.028], [3.99, 5.838, 12.998], [3.987, 7.115, 15.072], [5.985, 8.512, 14.919], [5.986, 10.079, 13.027], [7.979, -0.007, 16.962], [7.978, 1.203, 19.098], [1.969, 2.623, 19.037], [1.985, 4.153, 17.076], [7.965, -0.125, 21.16], [7.993, 1.195, 23.25], [1.971, 2.645, 23.282], [2.0, 3.842, 21.152], [7.983, 5.631, 16.918], [7.988, 6.95, 18.981], [1.975, 8.352, 18.975], [1.989, 9.822, 17.003], [7.978, 5.489, 21.139], [7.908, 6.855, 23.349], [2.001, 8.394, 23.213], [1.907, 9.728, 20.979], [3.997, -0.027, 16.901], [3.997, 1.298, 18.944], [6.015, 2.629, 19.014], [5.993, 4.16, 17.062], [4.035, -0.079, 21.155], [3.996, 1.299, 23.366], [6.022, 2.639, 23.276], [5.989, 3.816, 21.135], [3.99, 5.638, 16.954], [3.993, 6.995, 19.008], [6.011, 8.357, 19.054], [5.991, 9.812, 17.046], [4.007, 5.498, 21.144], [4.104, 6.875, 23.349], [6.02, 8.354, 23.279], [6.093, 9.615, 21.169], [7.968, -0.119, 25.318], [7.978, 1.215, 27.361], [1.972, 2.635, 27.288], [1.989, 4.069, 25.291], [7.97, -0.164, 29.413], [7.995, 1.248, 31.505], [1.958, 2.785, 31.632], [2.002, 3.828, 29.409], [7.98, 5.462, 25.322], [7.995, 6.935, 27.254], [1.986, 8.343, 27.262], [2.0, 9.849, 25.367], [7.982, 5.473, 29.426], [7.908, 6.928, 31.625], [2.001, 8.547, 31.623], [1.909, 9.69, 29.275], [4.024, -0.127, 25.326], [4.007, 1.308, 27.266], [6.02, 2.645, 27.296], [6.01, 4.043, 25.297], [4.029, -0.111, 29.465], [3.994, 1.364, 31.664], [6.035, 2.777, 31.651], [5.993, 3.807, 29.421], [4.016, 5.458, 25.324], [4.001, 6.966, 27.255], [6.015, 8.354, 27.295], [5.998, 9.754, 25.287], [4.008, 5.478, 29.409], [4.101, 6.946, 31.596], [6.016, 8.5, 31.632], [6.092, 9.59, 29.414]]}, "run_times": ["r²SCAN+rVV10 relaxation of a strained layer in VASP, 2 runs (4 to 32 atoms): 121 to 2,165 s each on 16 vCPUs (AMD EPYC).", "r²SCAN and HSE06 levels of a strained layer in VASP, 2 runs (4 to 32 atoms): 413 to 1,566 s each on 16 vCPUs (AMD EPYC).", "r²SCAN levels of a strained layer, without and with spin–orbit coupling, in VASP, 2 runs (4 to 32 atoms): 45 to 770 s each on 16 vCPUs (AMD EPYC).", "r²SCAN relaxation of the superlattice in VASP (128 atoms): 2,602 s on 60 vCPUs (Intel Xeon)."]}